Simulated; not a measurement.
{"formula": "Li3DyY2S6", "space_group": "C2/m", "property": "effective masses", "method": {"name": "r²SCAN without spin–orbit coupling or phonons, as the bare bands' conductivity masses, averaged over each edge's carriers at 300 K", "program": "Our DFT code and BoltzTraP2 26.3.1", "known_error": "We have no test with 4f electrons in the core, and in our tests against HSE06 with spin–orbit coupling, r²SCAN's mean masses were 8% off for the electrons of 12 semiconductors and 13% off for the holes of nine, which were mostly too light."}, "notes": ["A carrier's mass is the harmonic mean over directions.", "The distance to the next band is the least at one k-point, among the states within 0.1 eV of the edge.", "Real 4f levels, which are left out, can lie within the gap, and then take the place of a band edge.", "Coordinates of k are in the reciprocal axes of the conventional cell.", "The remaining notes are on the crystal's structure and ground state.", "Dy is calculated as trivalent, with its 4f electrons held in the core, so their moment and levels are left out. Its PAW file is pslibrary's, regenerated with an added f projector that was set by agreement with VASP.", "The gap in r²SCAN is usually too narrow, but the 4f levels that are left out, above all Pr's and Tb's, can really lie inside a wide gap, and make the real one narrower still."], "values": {"electron_mass_mₑ": 0.49, "electron_masses_by_direction_mₑ": {"along a": 0.45, "along b": 0.46, "normal to the ab plane": 0.56}, "electron_density_of_states_mass_mₑ": 1.2, "effective_density_of_conduction_states_at_300_K_per_cm3": 3.4e+19, "conduction_bottom_at": "zone-boundary point k = (0.5, 0.5, −0.5)", "distance_to_the_next_conduction_band_eV": 0.61, "hole_mass_mₑ": 0.97, "hole_masses_by_direction_mₑ": {"normal to the ab plane": 0.45, "along a": 2.2, "along b": 2.3}, "hole_density_of_states_mass_mₑ": 2.7, "effective_density_of_valence_states_at_300_K_per_cm3": 1.1e+20, "valence_top_at": "near k = (0, 0.22, 0)", "distance_to_the_next_valence_band_eV": 0.07}, "structure": {"cell": {"a": 6.767, "b": 11.722, "c": 6.573, "beta": 110.07}, "sites": [["Li", "2a", 0, 0, 0], ["Li", "4g", 0, 0.3334, 0], ["Dy", "2d", 0, 0.5, 0.5], ["Y", "4h", 0, 0.1667, 0.5], ["S", "4i", 0.2502, 0, 0.7496], ["S", "8j", 0.2503, 0.1665, 0.2504]], "relaxed_in": "r²SCAN", "starting_structure": "a calculated one from the Alexandria database"}, "ground_state": {"method": "r²SCAN", "program": "our DFT code", "energy_above_hull_meV_per_atom": 0, "magnetic_order_without_4f_moments": "none"}, "run_times": {"this_property": ["Our DFT code, r²SCAN single point with band energies, 5 runs (12 atoms, 36 k-points): from 5 s (bands at 260 k-points) to 18 s (bands at 320 k-points) on 16 vCPUs, summing to 58 s.", "Our DFT code, r²SCAN single point with band energies (12 atoms, 36 k-points, bands at 1 k-point): 9 s on 4 vCPUs (Intel Xeon).", "BoltzTraP2, band interpolation and Boltzmann transport (12 atoms, 6 bands, 588 irreducible k-points): 8 s on 4 vCPUs (Intel Xeon).", "Together these used 17 vCPU-minutes."]}}